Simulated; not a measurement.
{"formula": "Y2Pt4AgGe3", "space_group": "P-4m2", "property": "Bader charges", "method": {"name": "r²SCAN, with Bader's analysis of the density", "program": "our DFT code", "known_error": "In our tests on over 100 crystals, our DFT code's and VASP's mean charges of an element differed by 0.01 e in the median, and by about 0.3 e at most, in perchlorates, where our DFT code's match a calculation with all the electrons."}, "notes": ["Sites are numbered by element in the order of the structure's list, and are given only where an element's atoms differ by 0.05 e or more.", "A Bader charge is not an oxidation state: in a salt it's usually smaller, and in an alloy it also counts how the atoms share the space.", "Our own script averages the atoms' charges, and gives any maximum of the density on a bond between two like atoms of a non-metal or metalloid to those atoms.", "Electrons between the atoms, as in an electride, count as an atom's unless the density has a maximum there.", "The values leave out spin–orbit coupling."], "structure": {"cell": {"a": 4.063, "c": 11.274}, "sites": [["Y", "2g", 0, 0.5, 0.2498], ["Pt", "1a", 0, 0, 0], ["Pt", "1b", 0.5, 0.5, 0], ["Pt", "2g", 0, 0.5, 0.6578], ["Ag", "1c", 0.5, 0.5, 0.5], ["Ge", "1d", 0, 0, 0.5], ["Ge", "2g", 0, 0.5, 0.8683]], "relaxed_in": "r²SCAN", "starting_structure": "a calculated one from the Alexandria database"}, "values": {"mean_charges_e": {"Y": 1.86, "Pt": -1.08, "Ag": -0.08, "Ge": 0.23}, "charges_of_unlike_sites_e": {"Pt1": -0.82, "Pt2": -0.83, "Pt3": -1.33, "Ge1": 0.1, "Ge2": 0.29}, "mean_basin_volumes_Å3": {"Y": 15.3, "Pt": 22.6, "Ag": 17.7, "Ge": 15.8}}, "ground_state": {"method": "r²SCAN", "program": "our DFT code", "energy_above_hull_meV_per_atom": 88, "magnetic_order": "none"}, "run_times": {"this_property": ["Our DFT code, r²SCAN single point with Bader charges (10 atoms, 432 k-points): 65 s on 4 vCPUs (Intel Xeon)."]}}